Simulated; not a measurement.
{"formula": "CaScSi3O8(OH)", "space_group": "P-1", "property": "band gap under pressure", "method": {"name": "r²SCAN, from cells of slightly less and more volume with the shape and atoms relaxed, at 0 K", "program": "dft", "known_error": "In our tests of r²SCAN on nine mostly stiff crystals without moments, the gap's dE/d ln V was on average 1.0 eV from the measured one and its dE/dP 7 meV per GPa, though a soft crystal's error per GPa can be many times that."}, "notes": ["The remaining notes are on the crystal's structure and ground state.", "The gap in r²SCAN is typically 20 to 30% too narrow, by our tests."], "values": {"gap_slope_with_pressure_meV_per_GPa": 38.2, "gap_slope_with_log_volume_eV": -3.18, "least_direct_gap_slope_with_log_volume_eV": -3.61, "hydrostatic_bulk_modulus_GPa": 83.4}, "structure": {"cell": {"a": 6.775, "b": 7.081, "c": 7.476, "alpha": 104.43, "beta": 93.29, "gamma": 92.39}, "sites": [["Ca", "2i", 0.1598, 0.0867, 0.3315], ["Sc", "2i", 0.146, 0.5953, 0.359], ["H", "2i", 0.4707, 0.8372, 0.3057], ["Si", "2i", 0.1318, 0.2601, 0.9566], ["Si", "2i", 0.3232, 0.9119, 0.7442], ["Si", "2i", 0.358, 0.4781, 0.7227], ["O", "2i", 0.0629, 0.7604, 0.1828], ["O", "2i", 0.1008, 0.3274, 0.1742], ["O", "2i", 0.1654, 0.8745, 0.5656], ["O", "2i", 0.1712, 0.4214, 0.5641], ["O", "2i", 0.2171, 0.0391, 0.9227], ["O", "2i", 0.2969, 0.4048, 0.9023], ["O", "2i", 0.3991, 0.7138, 0.7861], ["O", "2i", 0.4461, 0.628, 0.3513], ["O", "2i", 0.4733, 0.9734, 0.2886]], "relaxed_in": "r²SCAN", "starting_structure": "a calculated one from the Materials Project"}, "ground_state": {"method": "r²SCAN", "program": "dft", "energy_above_hull_meV_per_atom": 0, "band_gap_eV": 5.85, "magnetic_order": "none"}, "notes_on_the_results": {"notes": ["With 2% less and more volume (steps of 0.02 in ln V), and the shape and atoms relaxed, the pressure changes by +1.73 and −1.60 GPa, which is a bulk modulus of 83.4 GPa. Each 1% of volume changes a by 0.32%, b by 0.21% and c by 0.46%, and the angles too.", "The r²SCAN gap changes by +63 meV when squeezed and by −64 meV when stretched, so dE/d ln V is −3.18 eV and dE/dP is 38.2 meV per GPa.", "The least direct gap changes by +71 meV when squeezed and by −73 meV when stretched, so its dE/d ln V is −3.61 eV and its dE/dP is 43.3 meV per GPa."]}, "run_times": {"this_property": ["r²SCAN relaxation in a fixed cell, 11 runs (30 atoms, 120 k-points): from 31 s (4 steps) to 53 s (5 steps) on 16 vCPUs, summing to 7.7 min.", "r²SCAN single point with band energies, 3 runs (30 atoms, 36 k-points): from 12 s (bands at 37 k-points) to 16 s (bands at 68 k-points) on 16 vCPUs (AMD EPYC), summing to 44 s.", "Together these used 2.3 vCPU-hours."]}}